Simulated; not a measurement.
{"material": "amorphous Al₅₇Ta₃₄Si₉ oxide", "family": "amorphous high-κ oxides", "design": {"base": "Al", "second": "Si", "second_percent": 9, "third": "Ta", "third_percent": 34, "fourth": null, "fourth_percent": 0, "nitrogen": 0}, "nominal_atomic_percent": {"Al": 19.76, "O": 65.34, "Si": 3.12, "Ta": 11.79}, "method": "One cell of this glass, which learned potentials quenched from the melt and DFT then relaxed. One cell's values scatter about the glass's. Springs kept the hot anions from pairing. So fast a quench leaves more disorder than a real glass has, and the composition may really crystallise or unmix. VASP then calculated the cells in r²SCAN+rVV10 at one k-point, without spin. A cell counts as relaxed if no force is over 0.15 eV/Å. A learned potential proposes how the ions follow a strain or a field, and directions in which it slides are pinned. That can leave one cell's modulus a fifth too high. The moduli are Voigt's averages, an upper bound. Neighbours are counted within 1.32 times the cation's usual distance to its three nearest anions, and their means are over the cations. The mean bond length averages each kind of bond's median. The formation energy is from the elements' crystals and molecules, whose runs had their own cutoff and k-meshes, with no correction. The electrons' responses are plain r²SCAN's. The spectrum is of independent electrons on a finer mesh, with the empty bands raised by HSE06's shift. Tauc's line is fitted where α is 30,000 to 200,000 per cm, and no gap is given where it ends well below the cells' lowest transitions. The index is at 633 nm, from ε∞ in a finite field, with that spectrum's dispersion.", "check_against_measurements": {"summary": "Against measurements on dense films and bulk glasses of oxides and oxynitrides, this method's mean error, and its root-mean-square error in a change, were: density 1% low and 5% (45 cases); Young's modulus 18% low and 21% (29 cases); index 1% high and 3% (34 cases); dielectric constant κ 3% low and 37% (76 cases); Tauc gap 13% low and 23% (31 cases, and 1 with no value). Over amorphous materials of all sorts, they were 1% high and 2% for 50 bond lengths, and 1% high and 13% for 53 coordination numbers. No formation energy or thermal conductivity was compared.", "properties": {"density": {"bar": "met", "least_change_taken_as_resolved": "12%"}, "Young's modulus": {"bar": "missed, with an error in a change of 21% (23% among films), against a bar of 11% and 64% for predicting no change", "least_change_taken_as_resolved": "26%"}, "refractive index": {"bar": "missed, with an error in a change of 4.1% among films, against a bar of 3.5% and 19% for predicting no change", "least_change_taken_as_resolved": "7%"}, "dielectric constant κ": {"bar": "missed, with an error in a change of 37% (45% among films), against a bar of 15% and 90% for predicting no change", "least_change_taken_as_resolved": "57%"}, "Tauc gap": {"bar": "missed, with an error in a change of 23%, against a bar of 9% and 39% for predicting no change", "least_change_taken_as_resolved": "26%"}, "mean bond length": {"bar": "missed, with an error in a change of 2.7% among films, against a bar of 2% and 22% for predicting no change", "least_change_taken_as_resolved": "4%"}, "mean coordination number": {"bar": "missed, with an error in a change of 13% (15% among films), against a bar of 10% and 69% for predicting no change", "least_change_taken_as_resolved": "17%"}}}, "atoms_in_the_cell": {"Al": 20, "O": 66, "Si": 3, "Ta": 12}, "density_g_per_cm3": 4.929, "youngs_modulus_gpa": 82.942, "mean_coordination": 4.686, "mean_bond_length_angstrom": 1.84, "formation_energy_ev_per_atom": -3.069, "static_dielectric_constant": 8.994, "refractive_index": 1.794, "tauc_gap_ev": 4.92, "bulk_modulus_gpa": 58.461, "shear_modulus_gpa": 32.821, "electronic_dielectric_constant": 3.132, "hse06_gap_between_levels_at_gamma_ev": 4.848, "failures": [], "structure_from_the_learned_potential": {"cubic_cell_side_angstrom": 10.947, "positions_angstrom": {"Al": [[0.235, 1.542, 0.252], [10.438, 3.4, 6.724], [9.603, 9.045, 3.187], [6.396, 2.098, 3.396], [2.513, 3.998, 6.937], [10.751, 4.822, 8.92], [3.909, 7.636, 1.357], [1.367, 1.36, 5.528], [7.901, 5.763, 10.209], [7.937, 8.986, 5.584], [1.059, 7.085, 7.124], [10.735, 9.509, 6.05], [3.681, 0.965, 7.287], [5.443, 4.329, 10.152], [7.612, 4.138, 5.182], [8.133, 2.698, 8.809], [5.559, 9.016, 9.74], [8.815, 6.018, 6.815], [10.219, 4.395, 0.821], [7.456, 4.596, 2.05]], "O": [[7.734, 1.483, 7.664], [2.628, 2.185, 6.553], [9.562, 3.544, 8.269], [7.193, 10.022, 6.699], [5.102, 1.889, 7.8], [2.662, 0.128, 8.433], [3.642, 4.615, 10.222], [4.661, 2.398, 3.415], [4.287, 4.354, 7.365], [10.084, 7.9, 9.896], [2.936, 7.569, 10.744], [4.542, 5.383, 4.095], [1.124, 9.673, 10.503], [5.453, 8.32, 0.462], [2.229, 3.691, 2.751], [0.936, 3.944, 7.735], [4.696, 0.094, 6.193], [3.093, 2.735, 0.788], [0.161, 9.841, 2.832], [0.466, 5.41, 1.65], [8.121, 9.199, 2.243], [5.372, 2.554, 10.531], [9.194, 4.461, 5.926], [0.219, 0.928, 9.521], [5.115, 7.596, 2.754], [4.353, 0.537, 1.683], [2.143, 1.094, 3.958], [6.985, 1.038, 4.638], [5.517, 5.944, 9.21], [7.146, 6.212, 2.784], [1.123, 5.633, 10.007], [8.695, 7.784, 6.619], [5.009, 7.045, 6.158], [7.861, 7.144, 0.355], [10.072, 9.643, 7.794], [2.165, 4.675, 5.356], [10.537, 6.155, 7.628], [2.97, 9.05, 2.005], [1.55, 0.785, 1.253], [7.273, 8.944, 9.266], [7.325, 0.153, 0.073], [6.841, 8.366, 4.427], [9.404, 9.636, 4.854], [9.547, 5.096, 10.306], [10.868, 2.251, 5.579], [0.551, 3.292, 0.224], [6.416, 3.22, 6.093], [0.914, 10.826, 6.503], [7.062, 3.727, 3.581], [4.49, 8.328, 8.533], [8.12, 6.365, 8.513], [9.959, 7.319, 3.109], [0.674, 7.874, 1.197], [7.031, 1.793, 1.773], [9.032, 4.025, 1.925], [6.63, 3.811, 8.673], [0.659, 8.065, 5.809], [1.37, 8.343, 8.439], [4.958, 10.647, 9.9], [6.754, 4.794, 0.356], [1.598, 6.748, 3.515], [2.548, 6.181, 7.523], [3.267, 5.826, 1.667], [7.238, 5.825, 5.533], [8.402, 2.46, 10.483], [9.753, 1.014, 1.142]], "Si": [[8.255, 1.362, 0.698], [5.596, 3.391, 7.465], [0.365, 6.821, 2.448]], "Ta": [[2.356, 4.43, 0.573], [6.482, 0.744, 6.414], [0.954, 10.454, 8.598], [2.726, 5.232, 3.7], [6.928, 7.87, 1.748], [5.883, 6.748, 4.473], [5.533, 0.876, 0.241], [3.136, 1.812, 2.544], [1.182, 7.559, 10.206], [8.835, 8.279, 8.599], [1.413, 9.838, 1.493], [4.381, 6.627, 7.888]]}}, "structure_relaxed_by_dft": {"cubic_cell_side_angstrom": 10.907, "positions_angstrom": {"Al": [[0.203, 1.555, 0.254], [10.441, 3.387, 6.681], [9.563, 9.064, 3.15], [6.355, 2.072, 3.391], [2.532, 4.011, 6.953], [10.668, 4.805, 8.879], [3.879, 7.608, 1.36], [1.396, 1.359, 5.507], [7.66, 5.749, 10.045], [7.919, 8.973, 5.531], [1.101, 7.055, 7.083], [10.721, 9.481, 5.992], [3.677, 0.947, 7.284], [5.392, 4.286, 10.189], [7.641, 4.131, 5.148], [8.151, 2.647, 8.814], [5.53, 8.987, 9.713], [8.849, 6.027, 6.715], [10.105, 4.419, 0.764], [7.427, 4.588, 2.069]], "O": [[7.726, 1.43, 7.676], [2.66, 2.19, 6.533], [9.532, 3.507, 8.207], [7.195, 9.918, 6.744], [5.128, 1.85, 7.767], [2.646, 0.152, 8.433], [3.622, 4.718, 10.131], [4.634, 2.415, 3.342], [4.325, 4.312, 7.435], [10.019, 7.906, 9.823], [2.883, 7.512, 10.726], [4.5, 5.393, 4.122], [1.115, 9.653, 10.462], [5.394, 8.328, 0.475], [2.155, 3.682, 2.722], [0.949, 3.916, 7.733], [4.687, 0.029, 6.215], [3.054, 2.791, 0.726], [0.185, 9.835, 2.859], [0.428, 5.433, 1.578], [8.086, 9.199, 2.206], [5.309, 2.527, 10.482], [9.23, 4.459, 5.862], [0.178, 0.943, 9.487], [5.091, 7.538, 2.742], [4.279, 0.519, 1.63], [2.148, 1.097, 3.928], [6.923, 1.005, 4.643], [5.713, 5.918, 9.294], [7.121, 6.198, 2.812], [1.068, 5.613, 9.954], [8.754, 7.786, 6.511], [5.084, 6.925, 6.258], [7.755, 7.08, 0.326], [10.061, 9.645, 7.726], [2.15, 4.637, 5.352], [10.536, 6.134, 7.579], [2.958, 9.013, 2.025], [1.543, 0.825, 1.234], [7.22, 8.885, 9.243], [7.3, 0.1, 0.053], [6.763, 8.381, 4.414], [9.37, 9.656, 4.814], [9.384, 5.088, 10.21], [10.848, 2.232, 5.537], [0.489, 3.31, 0.197], [6.466, 3.246, 6.107], [0.961, 10.781, 6.456], [7.032, 3.691, 3.58], [4.458, 8.223, 8.564], [8.105, 6.387, 8.378], [9.881, 7.323, 3.092], [0.637, 7.9, 1.197], [6.993, 1.713, 1.78], [9.016, 4.04, 1.965], [6.664, 3.757, 8.708], [0.699, 8.039, 5.77], [1.381, 8.319, 8.403], [4.94, 10.622, 9.802], [6.681, 4.724, 0.436], [1.554, 6.719, 3.5], [2.58, 6.12, 7.494], [3.242, 5.801, 1.675], [7.288, 5.828, 5.472], [8.425, 2.407, 10.487], [9.73, 0.928, 1.17]], "Si": [[8.232, 1.283, 0.719], [5.649, 3.353, 7.479], [0.327, 6.818, 2.429]], "Ta": [[2.296, 4.472, 0.53], [6.467, 0.688, 6.434], [0.931, 10.434, 8.564], [2.685, 5.208, 3.688], [6.893, 7.847, 1.74], [5.87, 6.722, 4.474], [5.507, 0.851, 0.229], [3.087, 1.831, 2.489], [1.13, 7.55, 10.157], [8.778, 8.281, 8.507], [1.417, 9.822, 1.501], [4.421, 6.508, 7.961]]}}, "run_times": ["melt and quench on the learned potential PET-MAD-S 1.6 (with VASP's single points, to correct its pressure), 6 runs (98 to 101 atoms): 2,569 to 6,510 s each on 4 vCPUs (AMD EPYC, Intel Xeon).", "r²SCAN+rVV10 relaxation in VASP, 6 runs (98 to 101 atoms): 273 to 1,288 s each on 16 vCPUs (AMD EPYC, Intel Xeon).", "r²SCAN response to a field in VASP, 4 runs (101 atoms): 1,199 to 2,169 s each on 16 vCPUs (AMD EPYC, Intel Xeon).", "r²SCAN+rVV10 force constants in VASP, 4 runs (101 atoms): 598 to 895 s each on 16 vCPUs (AMD EPYC, Intel Xeon).", "r²SCAN+rVV10 elastic constants in VASP, 6 runs (98 to 101 atoms): 575 to 1,509 s each on 16 vCPUs (AMD EPYC, Intel Xeon).", "HSE06 levels in VASP, 4 runs (101 atoms): 143 to 215 s each on 16 vCPUs (AMD EPYC, Intel Xeon).", "r²SCAN optical spectrum in VASP, 4 runs (101 atoms): 482 to 612 s each on 16 vCPUs (AMD EPYC, Intel Xeon)."]}